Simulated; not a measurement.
{"formula": "GaAlS3", "space_group": "C2/m", "property": "relaxed structure and formation energy", "method": {"name": "r²SCAN+rVV10", "program": "dft", "known_error": "On layered crystals in our tests, it missed measured formation enthalpies by 0.08 eV per atom and volumes by 1.9% on average. Its competing phases and elements may have used any of our builds. Put on one zero, their energies agreed within 0.13 meV per atom in nine of ten, but about one magnetic run in fifty ended in another state."}, "notes": ["The hull is built from a list of measured and predicted phases of these elements, in the same method. Most of those were relaxed by a learned potential and then loosely by DFT, which in a few left the potential's cell as it was.", "A label such as S1 counts that element's sites, in the structure's order.", "The gap in r²SCAN+rVV10 is typically 20 to 30% too narrow, by our tests."], "values": {"formation_energy_eV_per_atom": -0.925, "energy_above_hull_meV_per_atom": 116, "cohesive_energy_eV_per_atom": 4.13, "band_gap_eV": 2.25, "gap_is_direct": false, "least_direct_gap_eV": 2.29, "density_g_per_cm3": 3.02, "volume_Å3_per_atom": 21.22, "magnetic_order": "none", "dimensions_of_bonding": 2, "is_polar": false, "nearest_neighbours_Å": {"Ga–S": 2.18, "Al–S": 2.32}, "neighbours": {"Ga": "4 S (2 at 2.18, 1 at 2.30 and 1 at 2.51 Å) [GaS₄ tetrahedron, uneven bonds, angles 103 to 117°]", "Al": "5 S (2 at 2.32, 1 at 2.33 and 2 at 2.46 Å) [AlS₅ square pyramid]", "S1": "1 Ga at 2.30 Å and 2 Al at 2.32 Å", "S2": "3 Al (1 at 2.33 and 2 at 2.46 Å) and 1 Ga at 2.51 Å", "S3": "2 Ga at 2.18 Å (106° apart)"}, "shortest_distances_of_other_pairs_Å": {"Al–Al": 3.34, "Ga–Ga": 3.49, "Ga–Al": 3.79}, "lowest_mixture_of_other_formulas": [{"formula": "Al2S3", "space_group": "I4_1/amd", "share_of_atoms": 0.5, "formation_energy_eV_per_atom": -1.26, "structure_is_from": "the Materials Project"}, {"formula": "Ga2S3", "space_group": "Cc", "share_of_atoms": 0.5, "formation_energy_eV_per_atom": -0.816, "structure_is_from": "the Materials Project"}], "energy_above_that_mixture_meV_per_atom": 113}, "structure": {"cell": {"a": 12.299, "b": 3.488, "c": 9.923, "beta": 94.46}, "sites": [["Ga", "4i", 0.0728, 0, 0.3026], ["Al", "4i", 0.3412, 0, 0.0976], ["S", "4i", 0.1119, 0, 0.7542], ["S", "4i", 0.1509, 0, 0.0766], ["S", "4i", 0.361, 0, 0.5878]], "relaxed_in": "r²SCAN+rVV10", "before_relaxation": {"source": "a calculated one from the Alexandria database", "space_group": "C2/m", "cell": {"a": 12.531, "b": 3.516, "c": 10.971, "beta": 94.88}, "sites": [["Ga", "4i", 0.0732, 0, 0.2785], ["Al", "4i", 0.341, 0, 0.0871], ["S", "4i", 0.1099, 0, 0.7782], ["S", "4i", 0.1534, 0, 0.0713], ["S", "4i", 0.3628, 0, 0.6196]]}}, "notes_on_the_results": {"notes": ["DFT reaches this structure both by itself and after a learned potential has taken the relaxation's first steps. No distortion of lower symmetry was looked for, except any that an order of spins or orbitals brings, so the crystal may be unstable against one.", "Through its 4 S, Ga shares corners with 2 Ga (Ga–S–Ga 106°) and 5 Al. Through its 5 S, Al shares edges with 4 Al, and corners with 5 Ga.", "The strongest bonds, judged by their lengths, form layers, and the shortest contact between those is S–S at 3.58 Å.", "The formation energy is relative to α-Ga, fcc Al and orthorhombic S₈.", "The crystal lies 116 meV per atom above another structure of this formula, one built by analogy with a form of GaCrSe₃, in space group Pnma. That structure has a formation energy of −1.041 eV per atom and 20.5 Å³ per atom, and is listed with 20 atoms in its primitive cell. On its own mesh of k-points, that structure's gap is 3.2 eV in r²SCAN+rVV10.", "No moments survive from a start with parallel spins.", "The band gap is indirect, from a point near k = (0.04, 0.42, 0) to a point near k = (0, 0.49, 0). At their nearest, the two edges' k-points lie 0.14 Å⁻¹ apart. The least direct gap lies at a point near k = (0, 0.48, 0). Here k is in the reciprocal axes of the conventional cell."]}, "run_times": {"relaxation_and_ground_state": ["The learned potential PET-MAD, first guess at the structure, which DFT may not use (10 atoms): 11 s on 4 vCPUs (Intel Xeon).", "r²SCAN+rVV10 single point, 2 runs (10 atoms, 60 k-points, spin-polarised): 8 to 12 s each on 4 vCPUs (AMD EPYC).", "r²SCAN+rVV10 relaxation, 2 runs (10 atoms): 7 s (180 k-points, 2 steps) and 18 s (60 k-points, 9 steps) on 16 vCPUs.", "r²SCAN+rVV10 relaxation, 2 runs (10 atoms): 11 s (24 k-points, 8 steps) and 17 s (36 k-points, 2 steps) on 4 vCPUs.", "r²SCAN+rVV10 single point with band energies (10 atoms, 60 k-points, bands at 107 k-points): 7 s on 16 vCPUs (AMD EPYC).", "r²SCAN+rVV10 single point with band energies, 2 runs (10 atoms, 60 k-points): 12 s (bands at 15 k-points) and 14 s (bands at 31 k-points) on 4 vCPUs (Intel Xeon).", "Together these used 14 vCPU-minutes."]}}